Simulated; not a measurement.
{"formula": "BN", "space_group": "P6_3/mmc", "property": "point defect", "of": {"defect": "S on N's site"}, "method": {"name": "HSE06 supercell at one k-point, with the atoms held where r²SCAN+rVV10 left them after a search in PBEsol, and corrected for its size", "program": "VASP 6.6.1, with our DFT code for the band gap and the permittivities, and pydefect 0.10.1 for the correction"}, "notes": ["Charges from +1 to −1 were calculated, in a supercell of 96 atoms whose images lie 10.0 Å apart. There, at one mean-value k-point, away from Γ, VASP relaxed nine defect structures with PBEsol, and then, with r²SCAN+rVV10, the best at each charge that the defect held. A relaxation stops, often at its first step in the second functional, once it is predicted to gain under 4 meV more in the first or 8 meV in the second, and that gain is counted. One that runs out of steps may have up to 50 meV left. The size correction (after Kumagai and Oba) uses a static permittivity of 3.0 to 6.3 by axis.", "Only the nearest neighbours are listed, so longer bonds may be left out.", "The remaining notes are on the crystal's structure and ground state.", "A crystal with this formula and space group has been made, but this one began from another, predicted structure, and needn't have the same arrangement of atoms.", "The gap in r²SCAN+rVV10 is typically 20 to 30% too narrow, by our tests."], "caution": "Some of these results are doubtful; see the notes after them.", "structure": {"cell": {"a": 2.5, "c": 6.587}, "sites": [["B", "2b", 0, 0, 0.25], ["N", "2c", "1/3", "2/3", 0.25]], "relaxed_in": "r²SCAN+rVV10", "starting_structure": "a calculated one from the Alexandria database"}, "values": {"host_band_gap_eV": 4.87, "stable_charges": [1, 0, -1], "transition_levels": [{"charges": "+1/0", "above_valence_band_eV": 4.06, "below_conduction_band_eV": 0.82}, {"charges": "0/-1", "above_valence_band_eV": 4.68, "below_conduction_band_eV": 0.19}]}, "measured": ["Measured on BN (cubic, F-43m): defect level below the conduction band 0.32 eV (single crystal, for S, donor, activation energy)."], "ground_state": {"method": "r²SCAN+rVV10", "program": "our DFT code", "energy_above_hull_meV_per_atom": 0, "magnetic_order": "none"}, "notes_on_the_results": {"notes": ["The perfect crystal gains by a distortion that a defect or a carrier set off in another calculation, so it is probably unstable at 0 K, and these numbers are for the undistorted form.", "VASP then ran HSE06 on three of the defect's structures and on the perfect cell, with the atoms held. Those are the states that were stable in r²SCAN or might become so, and the hybrid hasn't tested any other charge. The valence-band top is the perfect cell's highest level, moved by r²SCAN's step from its k-point to the true top, and the gap of 4.9 eV is HSE06's by our DFT code.", "As the Fermi level rises through the gap, the defect's charge goes from +1 to 0, then −1. (+1/0) lies 4.06 eV above the valence-band top and 0.82 eV below the conduction-band bottom. (0/−1) lies 4.68 eV above the valence-band top and 0.19 eV below the conduction-band bottom.", "Counting from the valence-band top, the study from r²SCAN+rVV10's energies, in the same gap, has (+1/0) at 3.93 eV; (0/−1) at 4.60 eV.", "At a charge of +1, it has 3 B at 1.80 Å, where N had 3 B at 1.44 Å, and lies 0.9 Å off the site. At a charge of 0, with one unpaired electron and 52% of the atoms' spin on three B and one S, it has 3 B at 1.84 Å, where N had 3 B at 1.44 Å, and lies 1.0 Å off the site. At a charge of −1, it has 3 B at 1.89 Å, where N had 3 B at 1.44 Å, and lies 1.1 Å off the site.", "HSE06 often makes so wide a gap too narrow, by a few tenths of an eV or, in the widest, by over 2 eV, so levels may lie further from one edge or both than is given, and one just inside the true gap may be missed."], "on_the_method": {"known_error": "Twenty donors' levels were 0.13 eV from measured ones on average, but the eight deeper than 0.1 eV were 0.3 off and the worst 1.2."}}, "run_times": {"this_property": ["Our DFT code, r²SCAN single point, 2 runs (4 atoms): 3 s (324 k-points) and 4 s (1,350 k-points) on 4 vCPUs (AMD EPYC).", "Our DFT code, r²SCAN single point with band energies, 4 runs (4 atoms, 324 k-points): from 3 s (bands at 15 k-points) to 5 s (bands at 158 k-points) on 4 vCPUs (AMD EPYC), summing to 15 s.", "Our DFT code, HSE06 single point with band energies (4 atoms, 192 k-points, bands at 5 k-points): 9 s on 16 vCPUs (AMD EPYC).", "Our DFT code, r²SCAN single point with band energies (4 atoms, 720 k-points, bands at 4 k-points): 4 s on 4 vCPUs (AMD EPYC).", "Our DFT code, r²SCAN DFPT Γ-point phonons, permittivity and Born charges with their ground state (4 atoms, 324 k-points, further k-points of its own for the field's response): 11 s on 4 vCPUs (AMD EPYC).", "pydefect, finite-size charge corrections, 9 runs: 2 to 3 s each on 4 vCPUs (AMD EPYC), summing to 25 s.", "Its runs, timed or not, include those on the perfect crystal, and the semilocal search for the defect's structures."]}}